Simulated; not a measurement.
{"step": "MoF6* → MoF5* + F*", "covered_by": "Si*, 12 in the cell, or 8.9 a nm²", "face": "Mo₃Si(110)", "about": "Part of a network of reactions for the thermal atomic layer deposition of Mo3Si on itself. The slab was cut from the crystal at rev-vdW-DF2's lattice (a = 4.891 Å), and is 6.7 Å thick, with its lowest 44% of atoms held and Si outermost. In rev-vdW-DF2 it had the lowest surface energy of 15 endings of 5 low-index faces that aren't polar, each in its smallest cell, at chemical potentials midway between those of the film's equilibria with its two neighbouring solids. In rev-vdW-DF2's tests of this slab with Cl, CO and an adatom, a finer k-mesh than the energies' moved an energy of adsorption by up to 0.008 eV (0.5%), a wider cell (where the site was the same) by 0.005 eV (0.3%), and more held layers by 0.05 eV (3.1%), where the percentages are of those energies' mean size.", "method": "Plane-wave PAW DFT in our DFT code. rev-vdW-DF2 made the structures and vibrations, from starts that learned potentials proposed, and r²SCAN+rVV10, optB88-vdW and RPBE are single points on those structures. optB88-vdW is close kin to rev-vdW-DF2, so their agreement shows little. RPBE has no dispersion, so it binds large fragments too weakly, to the slab and to each other. A star marks what is adsorbed. Energies are electronic, with no zero-point energy unless they say so. PET-MAD ran with D3 dispersion. The slab is Mo48Si24, with its lowest 32 atoms held, in a cell of 1.35 nm² by 27.5 Å, with a dipole correction. Its k-mesh is 2×2 shifted for structures and 3×3 shifted for energies, which are extrapolated from a Gaussian smearing of 0.2 eV. Each energy had a search for lower electronic states. rev-vdW-DF2's also tested for a magnet, and the other methods have spin only where it found one. In a bond or a structure the slab's atoms are marked (s) and the layer's (l), and z is from the slab's highest atom under the layer alone. Atoms count as bonded within 1.22 times the sum of their covalent radii plus 0.1 Å, and hollows of different stacking aren't told apart. Wavenumbers are with the slab held still, so by the reduced mass the stretch of a bond to one of its atoms is too low, by up to about half where that atom is much the lighter. The layer is held still too, so the stretch of a heavy atom's bond to one of its light atoms can be several times too low. The layer serves as the surface. Its atoms stay near their places in the lowest arrangement found in which all touch the slab, and none of the slab's moves by over about 1.8 Å. Each energy is taken against that layer alone. Whatever the equation names is added to the whole layer. Whether such a layer would form, or last at a process's temperature, isn't tested here. Each reactant and product is at its lowest found, in a cell of its own with the whole layer. But MoF6* was sought by landing the free molecule, so a lower form may lie behind a barrier. A path may pass through such a form, and the values still count from the given one.", "the_layer_alone_in_rev-vdW-DF2": {"copies_by_their_bonds": {"Si to 3 Mo and 2 Si": 6, "Si to 2 Mo and 2 Si": 4, "Si to 3 Mo and 1 Si": 2}, "contacts_of_bonding_length_between_copies": {"Si–Si": 9}}, "search": "The learned potential PET-MAD began 18 scans and 40 guesses with the bonds half made, and refined the lowest. Another search began from a low pose of MoF6* that DFT had relaxed. DFT tried only the lowest few paths, and a lower one may exist. Moves between sites are taken to be faster than the step.", "known_errors": ["Against 15 barriers of small molecules on Ru, Rh, Ir and NiAl, derived from measurements (three are those of functionals that match molecular beams, one of them RPBE), the mean absolute error was 0.41 eV (46% of the mean size) in rev-vdW-DF2, 0.50 (55%) in r²SCAN+rVV10, 0.35 (39%) in optB88-vdW and 0.16 (18%) in RPBE. On average rev-vdW-DF2 put the 7 from the gas 0.56 eV (77%) too low, the 5 splittings on the surface 0.29 eV (31%) too low and the 3 recombinations 0.28 eV (22%) too high. In rev-vdW-DF2, 29 differences between them of over 0.2 eV (0.87 on average) were 58% off, and 86% had the right sign. So rev-vdW-DF2 missed our pass mark (0.2 eV and 25%, with differences under 50% off and 85% right in sign). RPBE met it. Trends between faces are barely tested. No measured case had a halogen, a precursor or a large ligand, or was on Mo or a silicide.", "In all 26 whole reactions that were checked against tabulated enthalpies (of metal halides, carbonyls and RuO₄), all four methods put the way from the gaseous precursor to the film too far uphill, by a mean 1.6 to 1.9 eV a molecule (47% to 57% of the mean size). Their spread doesn't show this error, and how it's shared among the steps is unknown.", "That check is of clean faces. Among spectators only two values were checked, water's binding among O on Ru and CO's barrier to burning among O on Rh (with 0.44 of a layer, against the measured 0.5), and the mean absolute error was 0.18 eV (20% of the mean size) in rev-vdW-DF2, 0.33 (37%) in r²SCAN+rVV10, 0.18 (21%) in optB88-vdW and 0.27 (30%) in RPBE. These are too few for a pass.", "A lower arrangement may exist. A fragment that is no step's reactant has seldom had such a start.", "Of 161 random states and tops on covered faces, a search twice as long from another seed found one lower by over 0.1 eV for 29 (18%), by 1.12 eV at most, and only a higher one for 25. It found one for 1 of the 2 that had none.", "In 14 random cases with no spin in the narrower cells, VASP's r²SCAN+rVV10 gave the saddles' heights over their two ends within 0.008 eV of this program's on average (1.0% of their mean size), and 0.04 eV at worst."], "outcome": "The top is a saddle that was converged on DFT's forces, with a negative curvature along its mode. DFT relaxations from its two sides gave the structures before and after it. Those could stop at 0.05 eV/Å, so either may be a shelf and no true minimum.", "top_above_the_reactants_eV": {"covered": {"rev-vdW-DF2": 0.25, "r²SCAN+rVV10": 0.37, "optB88-vdW": 0.3, "RPBE": 0.38, "range": "0.13 eV, 40% of their mean size (0.12 eV without RPBE)"}, "clean": {"rev-vdW-DF2": 0.56, "r²SCAN+rVV10": 0.92, "optB88-vdW": 0.66, "RPBE": 1.03}}, "top_above_the_free_molecule_eV": {"covered": {"rev-vdW-DF2": -1.44, "r²SCAN+rVV10": -2.02, "optB88-vdW": -1.63, "RPBE": -0.82, "range": "1.20 eV, 81% of their mean size (0.58 eV without RPBE)", "signs": "agree"}, "clean": {"rev-vdW-DF2": -1.42, "r²SCAN+rVV10": -1.67, "optB88-vdW": -1.56, "RPBE": -0.22}}, "rise_of_the_top_from_the_clean_face_eV": {"rev-vdW-DF2": -0.02, "r²SCAN+rVV10": -0.35, "optB88-vdW": -0.07, "RPBE": -0.6, "range": "0.58 eV, 223% of their mean size (0.33 eV without RPBE)", "signs": "too near zero to tell"}, "rates": {"about": "By transition-state theory, at kT/h over the highest in free energy of the top and the two sides, with no tunnelling, diffusion or count of equivalent paths. Where two fragments meet, a constant is per site, and is to be multiplied by both coverages. The adsorbate's atoms vibrate harmonically on a rigid slab, with imaginary modes and those under 50 cm⁻¹ raised to that, which understates the entropy of what is loosely bound. They leave out the layer's own vibrations and the entropy of its arrangements. The products apart have no energy here, so no rise to them is counted.", "°C": [200, 300, 400], "forward": {"rev-vdW-DF2_zero_point_change_to_the_top_eV": 0.01, "rev-vdW-DF2_prefactor_over_the_top_at_300_°C_per_s": "1.2e+12", "log10_rate_constant_per_s": {"rev-vdW-DF2": [9.3, 9.8, 10.1], "r²SCAN+rVV10": [8.1, 8.8, 9.3], "optB88-vdW": [8.8, 9.4, 9.8], "RPBE": [8.0, 8.7, 9.2], "range": [1.3, 1.1, 0.9], "range_without_RPBE": [1.2, 1.0, 0.8]}}, "from_the_gas": {"about": "Of an ideal gas that is trapped at every collision, and then either leaves or takes this step, on 15 sites a nm².", "collisions_per_site_and_s_at_10_Pa": [5600.0, 5100.0, 4700.0], "log10_chance_per_collision": {"rev-vdW-DF2": [0.0, 0.0, 0.0], "r²SCAN+rVV10": [0.0, 0.0, 0.0], "optB88-vdW": [0.0, 0.0, 0.0], "RPBE": [0.0, 0.0, 0.0], "range": [0.0, 0.0, 0.0], "range_without_RPBE": [0.0, 0.0, 0.0]}}}, "in_rev-vdW-DF2": {"apart": {"MoF6*": "F to 1 Si (×2)", "MoF5*": "Mo to 3 Si; F to 1 Si (×3)"}, "along_the_path": {"before": {"eV_against_the_top_on_the_structures_mesh": -0.27, "parting_Mo1–F7_Å": 2.33, "bonded": "F to 1 Si (×2)"}, "top": {"eV_against_the_top_on_the_structures_mesh": 0.0, "parting_Mo1–F7_Å": 2.58, "bonded": "Mo to 1 Si; F to 1 Si (×2)"}, "after": {"eV_against_the_top_on_the_structures_mesh": -0.6, "parting_Mo1–F7_Å": 3.43, "bonded": "Mo to 1 Si; F to 1 Si (×3)"}}, "at_the_top": {"bonds_to_the_slab_Å": {"Mo1–Si(l)": [2.66], "F5–Si(l)": [1.73], "F7–Si(l)": [1.64]}, "own_bonds_Å": {"Mo1–F2": 1.88, "Mo1–F3": 1.9, "Mo1–F4": 1.83, "Mo1–F5": 2.27, "Mo1–F6": 1.86}, "bader_charge_e": -1.66, "bader_charges_e": {"Mo1": 2.33, "F2": -0.59, "F3": -0.62, "F4": -0.54, "F5": -0.83, "F6": -0.54, "F7": -0.86}, "work_function_eV": {"the_layer_alone": 4.97, "with_it": 5.67}, "moment_of_the_cell_μB": 0.91, "wavenumbers_cm-1": "43i 22 44 61 81 93 105 137 170 183 189 210 239 254 280 466 543 596 635 659 677", "structure_Å": "Mo1 0.00 0.00 4.06; F2 -0.72 -1.74 4.11; F3 0.33 1.84 3.69; F4 1.50 -0.26 5.08; F5 -1.81 0.27 2.72; F6 -1.31 0.61 5.22; F7 1.66 -1.59 2.88; Si(l) -0.60 0.24 1.48; Si(l) 1.42 -1.23 1.30"}}, "notes": ["MoF6* is taken as it lands from the gas, with no full bond from its Mo to the slab. A form with one may be much lower, and may be the one in which it lands on another face.", "Past the top further bonds part, to give MoF4* + 2 F*, so the path doesn't end at the equation's products."], "doubts": ["Some of these results are doubtful; see the notes after them."], "notes_on_the_results": {"doubts": ["In rev-vdW-DF2 1 of 4 starts of MoF5* on the clean face didn't stay as they were. The lowest of those became MoF4* + F*, 0.06 eV above the given state, which may be short-lived."]}, "run_times": ["a search for a fragment's layers with the learned potential PET-MAD (104 atoms): 2,033 s on 16 vCPUs (AMD EPYC).", "anneals by molecular dynamics, and relaxations with a learned potential, and not DFT (84 atoms): 94 s on one shared H100.", "relaxations with a learned potential, and not DFT (84 atoms): 1 s on one shared H100.", "rev-vdW-DF2 relaxation of a slab in our DFT code, 5 runs (84 atoms): 54 to 101 s each on 16 vCPUs (AMD EPYC, Intel Xeon).", "rev-vdW-DF2 single point on a slab in our DFT code, with a search for lower electronic states, 4 runs (84 to 91 atoms): 39 to 610 s each on 16 vCPUs (AMD EPYC, Intel Xeon).", "a search for a fragment's poses with the learned potential PET-MAD (91 atoms): 764 s on 16 vCPUs (Intel Xeon).", "a search for a step's saddles with the learned potential PET-MAD, 2 runs (91 atoms): 1,815 to 2,947 s each on 16 vCPUs (AMD EPYC, Intel Xeon).", "rev-vdW-DF2 search for a saddle and its ends in our DFT code, with the learned potential PET-MAD choosing the steps, 2 runs (91 atoms): 2,509 to 10,477 s each on 16 vCPUs (Intel Xeon).", "r²SCAN+rVV10 single point on a slab in our DFT code, with a search for lower electronic states, 2 runs (84 to 91 atoms): 598 to 826 s each on 16 vCPUs (Intel Xeon).", "optB88-vdW single point on a slab in our DFT code, with a search for lower electronic states, 2 runs (84 to 91 atoms): 51 to 620 s each on 16 vCPUs (AMD EPYC, Intel Xeon).", "RPBE single point on a slab in our DFT code, with a search for lower electronic states, 2 runs (84 to 91 atoms): 39 to 313 s each on 16 vCPUs (AMD EPYC).", "rev-vdW-DF2 force constants of an adsorbate by finite differences in our DFT code, 2 runs (91 atoms): 710 to 1,628 s each on 16 vCPUs (Intel Xeon)."]}